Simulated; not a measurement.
{"formula": "Na2CeCu2Se4", "space_group": "C2/m", "property": "electric field gradients and quadrupole couplings", "method": {"name": "r²SCAN", "program": "dft", "known_error": "In our tests on 74 crystals, 83 quadrupole couplings of various elements lay typically 10% from the measured ones, and within 25% four times in five, though small ones can be far off."}, "notes": ["The gradients are for atoms at rest. Vzz is the tensor's principal value of largest size. A coupling is the size of eQVzz/h, for the isotope's tabulated quadrupole moment Q (Stone, IAEA, INDC(NDS)-0833, 2021). A site's number counts its element's sites in the structure's order.", "Spin–orbit coupling is left out, which can move the gradients at and beside Ce. In our tests it moved some heavy elements' by next to nothing, and Bi's in Bi₂Se₃ by over half.", "The remaining notes are on the crystal's structure and ground state.", "r²SCAN leaves the 4f electron of trivalent Ce at the Fermi level, which can make an insulator a metal. A partly filled 4f shell has several states in r²SCAN, and a calculation can end in one that is up to 0.1 eV per atom above the lowest.", "r²SCAN puts Cu's and Ag's filled d levels too high, so such a compound's gap is typically 0.6 to 1.1 eV too narrow, and can close."], "caution": "The crystal's structure or ground state is in some doubt; see the notes after the results.", "structure": {"cell": {"a": 14.633, "b": 4.027, "c": 7.544, "beta": 113.29}, "sites": [["Na", "4i", 0.1336, 0, 0.5692], ["Ce", "2a", 0, 0, 0], ["Cu", "4i", 0.3151, 0, 0.0062], ["Se", "4i", 0.2114, 0, 0.2035], ["Se", "4i", 0.4841, 0, 0.2551]], "relaxed_in": "r²SCAN", "starting_structure": "a calculated one from the Alexandria database"}, "values": {"sites": {"Na": {"Vzz_1e21_V_per_m2": 0.39, "asymmetry": 0.35, "isotope": "23Na", "quadrupole_coupling_size_MHz": 0.993, "highest_NQR_line_MHz": 0.507}, "Ce": {"Vzz_1e21_V_per_m2": null}, "Cu": {"Vzz_1e21_V_per_m2": 1.33, "asymmetry": 0.62, "Vzz_axis": "at 32° to its shortest bond (to Se)", "isotope": "63Cu", "quadrupole_coupling_size_MHz": 7.08, "highest_NQR_line_MHz": 3.76}, "Se1": {"Vzz_1e21_V_per_m2": -11.1, "asymmetry": 0.44}, "Se2": {"Vzz_1e21_V_per_m2": 8.67, "asymmetry": 0.15}}}, "ground_state": {"method": "r²SCAN", "program": "dft", "energy_above_hull_meV_per_atom": 6, "magnetic_order": "none"}, "notes_on_the_results": {"notes": ["In 10²¹ V/m², Vzz comes out as +5.45 (asymmetry 0.45) at Ce. That isn't given as a value, since the f shell may be partly filled, and this calculation can't be relied on for which of its orbitals are filled.", "By Löwdin's projections, Cu's d orbitals hold 9.79 electrons, and dxy + dx²−y² − (dxz + dyz)/2 − dz² is +0.02, with z along the axis of Vzz. These counts move charge from anions to cations, so they compare only between sites with like neighbours, and to about 0.03 electron. A positive imbalance makes Vzz more positive, but uneven p orbitals, which aren't counted, often outweigh it.", "The remaining notes are on the crystal's structure and ground state.", "Its Ce comes out tetravalent, with no moment, which is doubtful in a compound without N, O, F or Cl: in our tests Ce was trivalent in all 30 such compounds that had a gap and a measured structure, though most of their formulas ask for that. So the real crystal, if it exists, may have moments on Ce, and then a narrower gap or none, whatever the method's usual error."]}, "run_times": {"this_property": ["r²SCAN single point with electric field gradients (9 atoms, 200 k-points): 34 s on 4 vCPUs (Intel Xeon).", "r²SCAN single point (9 atoms, 200 k-points): 36 s on 4 vCPUs (Intel Xeon).", "Together these used 4.7 vCPU-minutes."]}}